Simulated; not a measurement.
{"title": "Na dissolved in ScAl", "series": ["Guests in ScAl, on the Al site", "Guests in ScAl, on the Sc site", "Na in intermetallic compounds, on a host atom's site"], "method": "Plane-wave PAW DFT in our DFT code, in a neutral periodic cell of the ideal crystal, of fixed size, at 0 K, with no zero-point energy or spin–orbit coupling. The learned potential PET-OMat-S 1.0 proposed starting structures, and gives none of the values. r²SCAN relaxed them with quicker settings: a 2×2×2 k-mesh, a smearing of 0.2 eV, coarser grids, larger cores for a host's late metals, and plane waves that fade out around 390 eV. r²SCAN's energies are single points at those structures, on a 5×5×5 mesh (interpolated from a coarser one) with that cutoff at 390 eV and a search for lower electronic and magnetic states, and are extrapolated from a smearing of 0.1 eV to none. PBEsol, RPBE and optB86b-vdW gave single points on the coarse mesh, with spin only where r²SCAN has moments and with those structures stretched to each one's own lattice, and take r²SCAN's correction for the mesh.", "definitions": "A solution energy is that of putting one guest atom in the crystal, and is positive where that costs energy. The guest comes from body-centred cubic Na. A removed host atom goes to a reservoir at either of two limits. Each is where the host meets that pure element (hexagonal close-packed Sc; face-centred cubic Al) or, if that comes first, where the other element's vacancies cost nothing. Each method has its own limits, which are named as in r²SCAN. These are outer bounds, which ignore antisites, the host's other compounds and any that the guest would form. A relaxation volume is by how much the defect would swell a free crystal, from the cell's pressure. The strain energy is roughly what that swelling would take off the solution energy, and hasn't been taken off. A route's highest saddle includes the making of any vacancy, and so is its activation energy in equilibrium, along its easiest direction. Routes and sites that aren't listed aren't compared, and may be lower.", "known_errors": "These solution energies haven't been checked against measurements. In compounds, activation energies were on average 51% off the measured ones, and 9 of 10 were too high. That misses our mark for the values. In tests, a final mesh 1.6 times as dense moved 9 solution energies by 0.03 eV on average (0.9% of their size, and 0.06 eV at most). Cells of twice the size moved 15 solution energies by 0.05 eV on average (1.4% of their size, and 0.19 eV at most). VASP in our DFT code's place moved 9 solution energies by 0.01 eV on average (0.3% of their size, and 0.03 eV at most).", "doubts": ["Some of these results are doubtful; see the notes after them."], "host": {"name": "ScAl", "structure": "CsCl type", "space_group": "Pm-3m (221)", "r²SCAN lattice constants, Å": [3.371, 3.371, 3.371], "r²SCAN bulk modulus, GPa": 81, "supercell": "108 sites, at least 14.3 Å from their images", "formation energy, eV per atom": {"r²SCAN": -0.49, "PBEsol": -0.47, "RPBE": -0.43, "optB86b-vdW": -0.48}, "r²SCAN mean Bader charges, e": {"Sc": 1.28, "Al": -1.28}, "r²SCAN chemical potentials, in eV from the pure elements'": {"Sc-rich": {"Sc": 0.0, "Al": -0.98}, "Al-rich": {"Sc": -0.98, "Al": 0.0}}}, "sites": {"on the Sc site": {"solution energy, eV": {"against pure Sc": {"r²SCAN": 1.51, "PBEsol": 1.58, "RPBE": 1.47, "optB86b-vdW": 1.46}, "Sc-rich": {"r²SCAN": 1.51, "PBEsol": 1.58, "RPBE": 1.47, "optB86b-vdW": 1.46}, "Al-rich": {"r²SCAN": 0.52, "PBEsol": 0.64, "RPBE": 0.61, "optB86b-vdW": 0.51}}, "agreement": "r²SCAN, PBEsol, RPBE and optB86b-vdW put its value against pure Sc from 1.46 to 1.58 eV, a spread of 8% of r²SCAN's value.", "in r²SCAN": {"guest's nearest atoms' distances, Å": {"Al": [2.95, 2.95, 2.95, 2.95, 2.95, 2.95, 2.95, 2.95], "Sc": [3.33, 3.33, 3.34, 3.34, 3.34, 3.34]}, "guest's Bader charge, e": 0.75, "guest's Bader volume, Å³": 8.0, "guest's moment, μB": 0.0, "relaxation volume, Å³": 3.2, "those distances in the perfect crystal, Å": {"Al": [2.92, 2.92, 2.92, 2.92, 2.92, 2.92, 2.92, 2.92], "Sc": [3.37, 3.37, 3.37, 3.37, 3.37, 3.37]}, "guest's distance from the site, Å": 0.0, "largest move of a host atom, Å": 0.04, "strain energy of the fixed cell, eV": 0.0, "atoms around the guest (x y z from it, Å)": "Al 1.70 1.70 -1.70; Al -1.70 1.70 -1.70; Al -1.70 1.70 1.70; Al 1.71 1.70 1.70; Al 1.70 -1.70 -1.70; Al -1.70 -1.70 -1.70; Al 1.71 -1.70 1.70; Al -1.71 -1.70 1.70; Sc 0.00 0.00 3.33; Sc 0.00 0.00 -3.33; Sc 0.00 -3.34 0.00; Sc 0.00 3.34 0.00; Sc -3.34 0.00 0.00; Sc 3.34 0.00 0.00"}}, "on the Al site": {"solution energy, eV": {"against pure Al": {"r²SCAN": 1.82, "PBEsol": 1.9, "RPBE": 1.75, "optB86b-vdW": 1.81}, "Sc-rich": {"r²SCAN": 0.84, "PBEsol": 0.97, "RPBE": 0.89, "optB86b-vdW": 0.86}, "Al-rich": {"r²SCAN": 1.82, "PBEsol": 1.9, "RPBE": 1.75, "optB86b-vdW": 1.81}}, "agreement": "r²SCAN, PBEsol, RPBE and optB86b-vdW put its value against pure Al from 1.75 to 1.90 eV, a spread of 8% of r²SCAN's value.", "in r²SCAN": {"guest's nearest atoms' distances, Å": {"Sc": [2.95, 2.95, 2.96, 2.96, 2.96, 2.96, 2.96, 2.96], "Al": [3.33, 3.33, 3.33, 3.33, 3.33, 3.33]}, "guest's Bader charge, e": 0.68, "guest's Bader volume, Å³": 8.0, "guest's moment, μB": 0.0, "relaxation volume, Å³": 10.4, "those distances in the perfect crystal, Å": {"Sc": [2.92, 2.92, 2.92, 2.92, 2.92, 2.92, 2.92, 2.92], "Al": [3.37, 3.37, 3.37, 3.37, 3.37, 3.37]}, "guest's distance from the site, Å": 0.0, "largest move of a host atom, Å": 0.04, "strain energy of the fixed cell, eV": 0.01, "atoms around the guest (x y z from it, Å)": "Sc -1.71 1.71 1.71; Sc 1.71 1.71 -1.71; Sc -1.71 -1.71 -1.71; Sc -1.71 1.71 -1.71; Sc 1.71 -1.71 -1.71; Sc 1.71 -1.71 1.71; Sc 1.71 1.71 1.71; Sc -1.71 -1.71 1.71; Al 0.00 0.00 3.33; Al 0.00 0.00 -3.33; Al -3.33 0.00 0.00; Al 0.00 -3.33 0.00; Al 3.33 0.00 0.00; Al 0.00 3.33 0.00"}}}, "compared": {"Sc-rich": {"lowest of these sites": {"r²SCAN": "Al site", "PBEsol": "Al site", "RPBE": "Al site", "optB86b-vdW": "Al site"}, "each route's highest saddle over the guest on its lowest site, eV": {"by Sc vacancies": {"r²SCAN": 3.62, "PBEsol": 3.62, "RPBE": 3.09}, "by Al vacancies": {"PBEsol": 3.32, "RPBE": 2.93, "optB86b-vdW": 3.15}}, "lowest of these routes": {"r²SCAN": "by Al vacancies", "PBEsol": "by Al vacancies", "RPBE": "by Al vacancies", "optB86b-vdW": "by Al vacancies"}}, "Al-rich": {"lowest of these sites": {"r²SCAN": "Sc site", "PBEsol": "Sc site", "RPBE": "Sc site", "optB86b-vdW": "Sc site"}, "each route's highest saddle over the guest on its lowest site, eV": {"by Sc vacancies": {"r²SCAN": 1.97, "PBEsol": 2.08, "RPBE": 1.65, "optB86b-vdW": 1.82}, "by Al vacancies": {"PBEsol": 5.51, "RPBE": 4.94, "optB86b-vdW": 5.4}}, "lowest of these routes": {"r²SCAN": "by Sc vacancies", "PBEsol": "by Sc vacancies", "RPBE": "by Sc vacancies", "optB86b-vdW": "by Sc vacancies"}}}, "notes_on_the_results": {"doubts": ["The route by Sc vacancies has doubts, which its own record lists.", "The route by Al vacancies has doubts, which its own record lists."]}, "run_times": ["r²SCAN relaxation of the perfect supercell, in our DFT code (108 atoms): 83 s on 16 vCPUs (AMD EPYC).", "r²SCAN single points at the full cutoff, on the fine mesh with a search for lower electronic states, and on the coarse mesh, in our DFT code, 3 runs (108 atoms): 26 to 41 s each on one H100.", "single points in PBEsol, RPBE, optB86b-vdW, in our DFT code, 3 runs (108 atoms): 13 to 25 s each on one H100.", "relaxations of a reference crystal or molecule in each functional, in our DFT code, 8 runs (1 to 2 atoms): 5 to 22 s each on 8 vCPUs (AMD EPYC, Intel Xeon).", "a search for single sites' forms with the learned potential PET-OMat-S 1.0, which only proposes structures, 2 runs (108 atoms): 33 to 41 s each on 4 vCPUs (AMD EPYC, Intel Xeon).", "r²SCAN relaxations of one site, in our DFT code, 2 runs (108 atoms): 65 to 85 s each on 8 vCPUs (AMD EPYC 9755, Intel Xeon 6975P-C)."]}